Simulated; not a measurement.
{"formula": "Sb4Se3", "space_group": "R-3m", "property": "electric field gradients and quadrupole couplings", "method": {"name": "r²SCAN+rVV10", "program": "dft", "known_error": "These runs use's own PAW data, which differ from the ground state's."}, "notes": ["The gradients are for atoms at rest. Vzz is the tensor's principal value of largest size. A coupling is the size of eQVzz/h, for the isotope's tabulated quadrupole moment Q (Stone, IAEA, INDC(NDS)-0833, 2021). A site's number counts its element's sites in the structure's order.", "Spin–orbit coupling is left out, which can move the gradients at and beside Sb. In our tests it moved some heavy elements' by next to nothing, and Bi's in Bi₂Se₃ by over half."], "caution": "Some of these results are doubtful; see the notes after them.", "structure": {"cell": {"a": 4.12, "c": 40.619}, "sites": [["Sb", "6c", 0, 0, 0.147], ["Sb", "6c", 0, 0, 0.2885], ["Se", "3a", 0, 0, 0], ["Se", "6c", 0, 0, 0.4153]], "relaxed_in": "r²SCAN+rVV10", "starting_structure": "a calculated one from the Alexandria database"}, "values": {"sites": {"Sb1": {"Vzz_1e21_V_per_m2": -5.02, "asymmetry": 0.0, "Vzz_axis": "along c", "isotope": "121Sb", "quadrupole_coupling_size_MHz": 65.9, "highest_NQR_line_MHz": 19.8}, "Sb2": {"Vzz_1e21_V_per_m2": -2.65, "asymmetry": 0.0, "Vzz_axis": "along c", "isotope": "121Sb", "quadrupole_coupling_size_MHz": 34.8, "highest_NQR_line_MHz": 10.5}, "Se1": {"Vzz_1e21_V_per_m2": 6.12, "asymmetry": 0.0}, "Se2": {"Vzz_1e21_V_per_m2": -3.56, "asymmetry": 0.0}}}, "ground_state": {"method": "r²SCAN+rVV10", "program": "dft", "energy_above_hull_meV_per_atom": 21, "magnetic_order": "none"}, "notes_on_the_results": {"notes": ["By Löwdin's projections in the DFT code, Sb1's p orbital along the axis of Vzz holds 1.11 electrons, and the two across it 1.01 each on average; Sb2's p orbital along the axis of Vzz holds 0.85 electrons, and the two across it 0.83 each on average. These counts move charge from anions to cations, so they compare only between sites with like neighbours, and to about 0.03 electron. In our tests an imbalance of under 0.2 electron followed the gradient poorly.", "At Se1 and Se2, a coarser mesh of k-points may change the gradient by up to a quarter, or by 0.04 × 10²¹ V/m² where it is small.", "The remaining notes are on the crystal's structure and ground state.", "The ground state's bands, in r²SCAN+rVV10, touch or overlap only slightly, and that functional can close a real gap."]}, "run_times": {"this_property": ["r²SCAN+rVV10 single point with electric field gradients (7 atoms, 2,000 k-points): 99 s on 4 vCPUs (Intel Xeon).", "r²SCAN+rVV10 single point with electric field gradients on a coarser k-mesh as a check (7 atoms, 1,024 k-points): 34 s on 4 vCPUs (Intel Xeon).", "r²SCAN+rVV10 single point (7 atoms, 256 k-points): 13 s on 4 vCPUs (AMD EPYC).", "Together these used 9.7 vCPU-minutes."]}}